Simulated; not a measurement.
{"formula": "ScTaO4", "space_group": "P2/c", "property": "infrared spectrum", "method": {"name": "r²SCAN, from the harmonic vibrations at Γ and the Born charges", "program": "dft", "known_error": "In our tests of r²SCAN on 200 measured infrared and Raman lines of 41 crystals, half of the frequencies were within 1.6% and nine in ten within 7%, soft ones worst, but no intensity was compared with a measurement."}, "notes": ["By symmetry, the optical modes are 8Ag + 10Bg, seen in Raman spectra alone; and 7Au + 8Bu, seen in infrared spectra alone.", "The lines are at their harmonic, transverse frequencies. Stability away from Γ wasn't calculated. Only some are described one by one, mostly the strongest. Intensities are areas, averaged over directions and for a mole of the formula as it's written. A relative one has the largest as 100, and is null where symmetry forbids the line. Brackets give the direction of the field that is absorbed. Only the main shares of the kinetic energy are given. A line with no motion named may still stretch bonds.", "The values leave out spin–orbit coupling.", "The remaining notes are on the crystal's structure and ground state.", "In a wide-gap oxide of Ti, V, Nb, Ta, Mo or W, the gap in r²SCAN is typically 0 to 15% below the measured edge of absorption, by our tests."], "caution": "Some of these results are doubtful; see the notes after them.", "structure": {"cell": {"a": 4.807, "b": 5.69, "c": 5.11, "beta": 91.42}, "sites": [["Sc", "2e", 0, 0.1771, 0.25], ["Ta", "2f", 0.5, 0.6778, 0.25], ["O", "4g", 0.2358, 0.1159, 0.5944], ["O", "4g", 0.2824, 0.3932, 0.0646]], "relaxed_in": "r²SCAN", "starting_structure": "a calculated one from the Materials Project"}, "values": {"infrared_active_lines": 15, "strongest_line_cm-1": 290, "its_intensity_km_per_mol": 1257, "total_intensity_km_per_mol": 8178, "highest_polar_longitudinal_frequency_cm-1": 835, "lines": [{"frequency_cm-1": 116, "symmetry": "Bg", "relative_intensity": null, "raman_active": true, "kinetic_energy": "Ta 89%"}, {"frequency_cm-1": 233, "symmetry": "Bu (⊥ b)", "relative_intensity": 38, "raman_active": false, "kinetic_energy": "O 86%"}, {"frequency_cm-1": 290, "symmetry": "Bu (⊥ b)", "relative_intensity": 100, "raman_active": false, "kinetic_energy": "O 50%, Sc 43%"}, {"frequency_cm-1": 296, "symmetry": "Au (∥ b)", "relative_intensity": 84, "raman_active": false, "kinetic_energy": "O 83%"}, {"frequency_cm-1": 358, "symmetry": "Bu (⊥ b)", "relative_intensity": 66, "raman_active": false, "kinetic_energy": "Sc 58%, O 35%"}, {"frequency_cm-1": 420, "symmetry": "Au (∥ b)", "relative_intensity": 57, "raman_active": false, "kinetic_energy": "O 97%"}, {"frequency_cm-1": 452, "symmetry": "Bu (⊥ b)", "relative_intensity": 92, "raman_active": false, "kinetic_energy": "O 92%", "motion": "stretches Ta–O"}, {"frequency_cm-1": 484, "symmetry": "Bu (⊥ b)", "relative_intensity": 37, "raman_active": false, "kinetic_energy": "O 93%", "motion": "stretches Ta–O"}, {"frequency_cm-1": 602, "symmetry": "Bu (⊥ b)", "relative_intensity": 92, "raman_active": false, "kinetic_energy": "O 91%", "motion": "stretches Ta–O"}, {"frequency_cm-1": 831, "symmetry": "Ag", "relative_intensity": null, "raman_active": true, "kinetic_energy": "O 98%", "motion": "stretches Ta–O"}], "all_absorbing_lines_cm-1": [180, 218, 233, 237, 290, 296, 339, 358, 420, 452, 484, 540, 602, 612, 780], "their_relative_intensities": [21, 16, 38, 11, 100, 84, 0, 66, 57, 92, 37, 16, 92, 11, 10]}, "ground_state": {"method": "r²SCAN", "program": "dft", "energy_above_hull_meV_per_atom": 0, "magnetic_order": "none"}, "notes_on_the_results": {"notes": ["The second strongest line, at 452 cm⁻¹, is 92% as strong as the strongest, so a small error could make them change places.", "The Born charges, as means over directions and each element's atoms, are 4.44 for Sc, 6.18 for Ta and −2.66 for O.", "The remaining notes are on the crystal's structure and ground state.", "Learned potentials relaxed some other structures of this formula and put them higher, and DFT didn't calculate them, so one may still be lower."]}, "run_times": {"this_property": ["r²SCAN DFPT Γ-point phonons, permittivity and Born charges with their ground state (12 atoms, 72 k-points, 288-point k-mesh for the field's response in a reduced basis): 3.2 min on 16 vCPUs (AMD EPYC)."]}}